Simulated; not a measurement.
{"formula": "Zr3Al", "space_group": "Pm-3m", "property": "the elastic constants, and the bulk, shear and Young's moduli, in a hybrid", "method": {"name": "small strains in a hybrid, starting from the crystal as relaxed in B3LYP", "program": "dft", "run_in": "B3LYP", "as_run": ["The DFT code strained the relaxed crystal in B3LYP. Its stresses are corrected for a coarse k-mesh by runs of r²SCAN. r²SCAN has next to no gap there, so that correction is rough. With unscreened exchange a metal's shear constants may be further off."], "in_general": "The crystal is strained slightly along each independent direction, in the hybrid that relaxed it and its own magnetic order. Each cell's atoms are relaxed on a coarse k-mesh, and r²SCAN's change of stress on a fine one corrects for that, except in a magnetic or correlated insulator, or where a strain nearly closes r²SCAN's gap. The moduli are Hill's means at 0 K. The DFT code relaxes the crystal and each strained cell's atoms, and gives the stresses. Our own scripts combine them and fit the constants.", "caveats": ["Those differ slightly, which adds to the error of any difference between the runs, and can by itself fail a check."]}, "caution": "Some of these results are doubtful; see the notes after them.", "values": {"bulk_modulus_in_GPa": 98, "shear_modulus_in_GPa": 56, "Young's_modulus_in_GPa": 141}, "structure": {"cell": {"a": 4.407}, "sites": [["Zr", "3c", 0, 0.5, 0.5], ["Al", "1a", 0, 0, 0]], "relaxed_in": "B3LYP", "starting_structure": "a calculated one from the Materials Project"}, "notes_on_the_results": {"notes": ["The DFT code strained the relaxed crystal in B3LYP. Its stresses are corrected for a coarse k-mesh by runs of r²SCAN. r²SCAN has next to no gap there, so that correction is rough. With unscreened exchange a metal's shear constants may be further off.", "Elastic constants in GPa (atoms relaxed under strains of about 2%): C₁₁ = 156, C₁₂ = 69.2, C₄₄ = 66.3.", "A polycrystal, by Hill's mean: bulk modulus 98.3 GPa, shear modulus 56.1 GPa, Young's modulus 141 GPa, Poisson's ratio 0.26.", "With 500 k-points on the coarse mesh in place of 256, the bulk and shear moduli are 98.5 and 57.7 GPa, and single strains' stiffnesses move by up to 6%.", "Held at the hybrid's lattice and not its own, and with its atoms relaxed, r²SCAN gives a bulk modulus of 94.9 GPa and a shear modulus of 56.6 GPa."], "on_the_method": {"caveats": ["With 500 k-points on the coarse mesh in place of 256, the bulk and shear moduli are 98.5 and 57.7 GPa, and single strains' stiffnesses move by up to 6%."]}}, "run_times": {"this_calculation": ["r²SCAN relaxation in a fixed cell for the elastic constants, 3 runs (4 atoms, 17×17×17 k-mesh, 1 step): 3 to 18 s each on 16 vCPUs, summing to 35 s.", "B3LYP relaxation in a fixed cell for the elastic constants, 2 runs (4 atoms, 256 k-points, 1 step): 18 to 25 s each on 16 vCPUs (AMD EPYC).", "r²SCAN single point for the elastic constants, 4 runs (4 atoms): from 4 s (256 k-points) to 6 s (500 k-points) on 4 vCPUs (AMD EPYC), summing to 21 s.", "r²SCAN single point for the elastic constants, 2 runs (4 atoms, 17×17×17 k-mesh): 7 to 15 s each on 16 vCPUs.", "B3LYP single point for the elastic constants, 2 runs (4 atoms, 500 k-points): 46 to 56 s each on 16 vCPUs.", "Together these used 55 vCPU-minutes."]}}